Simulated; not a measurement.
{"formula": "Y3NiCu3", "space_group": "C2/m", "property": "orbital make-up of the electronic states", "method": {"name": "r²SCAN, with Löwdin's projections of the states", "program": "our DFT code", "known_error": "In our tests on 61 crystals, our DFT code and VASP agreed within 0.05 eV on a centre and 1 point on a share nine times in ten, but another choice of orbitals often changes a share by 10 to 60% of itself, and typically moves a centre by 0.1 eV, or by 0.3 for an early metal's d and 0.7 for a metal's p."}, "notes": ["Our DFT code projects the states on free atoms' orbitals, made orthogonal by Löwdin's method, and our own script averages over energy, so counts and shares are approximate.", "A shell's centre is the mean energy of the middle 80% of its filled states, over all its element's atoms, and its marks are the means around their 10% and 90% points. Its count includes its share of the bonds, so a formally empty shell has one too.", "Energies are from the Fermi level, and states are counted down to −12 eV, or −17 for Y 4d. A shell may have gaps between its marks, so its centre is a mean and needn't be a level. Weight in a distant band can pull a mark far out, and the centre too.", "Densities of states are of both spins, and are converged to about 5%, except beside narrow peaks and in dips. Those at the Fermi level are averaged over about 0.1 eV, so beside a steep edge they take in its tail.", "The rest of the states lies in shells that aren't named, such as most elements' outer s, or in no orbital, as between the atoms. Most metals' empty p shells aren't projected on, so their neighbours' counts and shares take in part of that weight.", "The d shell of Y is wide enough to take in part of the neighbours' states, so its weight in the filled states and at the Fermi level can be too high."], "structure": {"cell": {"a": 10.068, "b": 3.888, "c": 14.901, "beta": 108.42}, "sites": [["Y", "4i", 0.0575, 0, 0.3965], ["Y", "4i", 0.103, 0, 0.9222], ["Y", "4i", 0.2563, 0, 0.2388], ["Ni", "4i", 0.2501, 0, 0.6205], ["Cu", "4i", 0.3726, 0, 0.4532], ["Cu", "4i", 0.3946, 0, 0.9222], ["Cu", "4i", 0.4551, 0, 0.7661]], "relaxed_in": "r²SCAN", "starting_structure": "a calculated one from the Alexandria database"}, "values": {"filled_shells": {"Y 4d": {"electrons_per_atom": 2.2, "centre_eV": -2.07, "lower_mark_eV": -4.3, "upper_mark_eV": -0.3}, "Ni 3d": {"electrons_per_atom": 8.9, "centre_eV": -1.77, "lower_mark_eV": -3.2, "upper_mark_eV": -1.0}, "Cu 3d": {"electrons_per_atom": 9.7, "centre_eV": -3.37, "lower_mark_eV": -3.9, "upper_mark_eV": -2.5}}, "states_at_the_fermi_level_per_eV_per_atom": 0.6, "mean_states_per_eV_per_atom_in_ranges_from_the_fermi_level": {"−1.5 to 0 eV": 0.72, "−0.3 to 0 eV": 0.59, "0 to 0.3 eV": 0.72, "0 to 1.5 eV": 0.89}, "shares_at_the_fermi_level_percent": {"Y 4d": 61, "Ni 3d": 8, "Cu 3d": 5, "the rest": 26}, "states_at_the_fermi_level_per_eV_per_atom_of_its_element": {"Y 4d": 0.86, "Ni 3d": 0.33, "Cu 3d": 0.072}}, "ground_state": {"method": "r²SCAN", "program": "our DFT code", "energy_above_hull_meV_per_atom": 19, "magnetic_order": "none"}, "notes_on_the_results": {"notes": ["Within 1.5 eV of the Fermi level the density of states, per eV and atom and averaged over about 0.1 eV, is highest (2.13) at the lower end of that range. Within 1.5 eV of the Fermi level it is lowest (0.55) at −0.95 eV."]}, "run_times": {"this_property": ["Our DFT code, r²SCAN single point with density of states (14 atoms, 10×10×10 k-mesh, 18×18×18 k-mesh for the density of states): 6.2 min on 16 vCPUs (AMD EPYC)."]}}